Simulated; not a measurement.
{"formula": "LaRu2", "space_group": "Fd-3m", "property": "relaxed structure and ground state", "method": {"name": "r²SCAN+D3", "program": "dft", "in_general": "The crystal is relaxed with density functional theory in a plane-wave PAW code, using r²SCAN+D3, with spin. That is r²SCAN, a meta-GGA functional, with the D3(BJ) correction for dispersion forces. DFT starts from a learned potential's guess (PET-MAD or PET-OMat) where that lies near the starting structure, and from the starting structure too where the guess goes far. A few collinear magnetic orders are tried wherever a moment survives, and the relaxation keeps the starting symmetry unless such an order lowers it. All this is at 0 K, for perfectly ordered crystals, without zero-point energy, spin–orbit coupling or a Hubbard U. D3 adds an attraction between pairs of atoms, whose strength goes by their elements and their numbers of neighbours. It is used with Becke–Johnson damping and without its three-body term. D4 has one, but its pair terms differ too, since they depend on charges and have other fitted numbers. In the binding between layers, chains or molecules, that difference outweighed the triples in about half of 38 crystals that we compared. For some elements the pairs' strength can change abruptly with the number of neighbours, which put steps of up to 75 meV per atom in the energies of their measured crystals as we scaled the cells. Such steps turned up with Cr, Mn, Fe, Co, Ni, Ge, Mo, Tc, Ru, Pd, In, Sn, W, Re, Tl and Pb, though seldom with some of them."}, "notes": ["The dispersion term of r²SCAN+D3 can change abruptly with an atom's number of neighbours. As we scaled measured crystals' cells, this put steps of up to 7 meV per atom in the energies of some with Ru. We didn't check this crystal or its elements' references for such a step. One could make its cell and energy wrong."], "caution": "Some of these results are doubtful; see the notes after them.", "structure": {"origin_choice": 2, "cell": {"a": 7.64}, "sites": [["La", "8a", 0.125, 0.125, 0.125], ["Ru", "16d", 0.5, 0.5, 0.5]], "relaxed_in": "r²SCAN+D3", "starting_structure": "a measured one from the Crystallography Open Database", "before_relaxation": {"space_group": "Fd-3m", "origin_choice": 2, "cell": {"a": 7.71}, "sites": [["La", "8a", 0.125, 0.125, 0.125], ["Ru", "16d", 0.5, 0.5, 0.5]]}}, "values": {"volume_Å3_per_atom": 18.58, "density_g_per_cm3": 10.16, "formation_energy_eV_per_atom": -0.101, "band_gap_eV": 0.0, "magnetic_order": "ferromagnetic", "net_spin_moment_μB_per_formula_unit": 0.3, "largest_atomic_spin_moment_μB": 0.17}, "measured": ["Measured at an unlisted temperature: a = 7.710 Å (Dewees et al., Journal of the Less-Common Metals 86, L9, 1982; COD 1523459). The relaxed volume is 2.7% smaller."], "notes_on_the_results": {"notes": ["Relaxed LaRu₂: space group Fd-3m, 6 atoms in the primitive cell, 18.58 Å³ per atom, 10.16 g/cm³", "Neighbours: La has 12 Ru at 3.17 Å and 4 La at 3.31 Å. Ru has 6 Ru at 2.70 Å and 6 La at 3.17 Å [icosahedron].", "Formation energy: −0.101 eV per atom, from double hcp La (space group P6_3/mmc) and hcp Ru (space group P6_3/mmc).", "Magnetism: undecided, since the lowest states are too close to rank with confidence. One has opposed spins and no net moment, and the results here are for another, which is ferromagnetic, with a net moment of 0.30 μB per formula unit (μ₀M = 0.063 T). The moments within atomic spheres, whose radii are about 0.4 of each atom's shortest bond and so grow with it, are Ru 0.17 μB. DFT often gives a metal weak moments that the real one lacks, so these may not be real.", "This is the lowest state found from seven collinear starts. On the structure relaxed from parallel spins, rougher runs with fewer k-points give the states these energies in meV per Ru, by the share of Ru–Ru pairs that are opposed: parallel, 0; half at 4.68 Å (0.2 μB on only 3/4 of the Ru), +1.5; no moments, +2.1. With the full k-points, and relaxed only where that promised a gain, the best other state lies 1.6 meV per Ru higher.", "Band gap (r²SCAN+D3): none, so it is a metal. The density of states at the Fermi level, averaged over about 0.1 eV, is 0.94 per eV per atom. Its spin polarisation is 43%, in favour of the minority spin."]}, "run_times": {"this_calculation": ["r²SCAN+D3 single point, 12 runs: from 4 s (6 atoms, 7×7×7 k-mesh, light settings) to 32 s (6 atoms, 7×7×7 k-mesh, spin-polarised, light settings) on 4 vCPUs, summing to 2.1 min.", "r²SCAN+D3 single point (12 atoms, 256 k-points, spin-polarised, light settings): 17 s on 16 vCPUs (AMD EPYC).", "r²SCAN+D3 relaxation, 2 runs (6 atoms, 7×7×7 k-mesh, spin-polarised, 4 steps): 7 to 8 s each on 4 vCPUs (AMD EPYC).", "r²SCAN+D3 single point (12 atoms, 512 k-points, spin-polarised): 28 s on 16 vCPUs (AMD EPYC).", "r²SCAN+D3 single point with band energies (6 atoms, 1,024 k-points, bands at 72 k-points, spin-polarised): 12 s on 4 vCPUs (AMD EPYC).", "s-dftd3, D3 dispersion energies at several volumes (6 atoms): 2 s on 4 vCPUs (AMD EPYC).", "Together these used 23 vCPU-minutes."]}}